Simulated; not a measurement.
{"formula": "YPd2Ga", "space_group": "R-3m", "property": "optical response and colour of a metal", "method": {"name": "r²SCAN", "program": "dft", "known_error": "In our tests on 21 metals, its reflectance near 633 nm missed the measured one by 4 percentage points in the median, but by 19 to 28 in copper, TiN and AuAl₂, and in an earlier test by 38 in VN."}, "notes": ["The spectrum is that of independent particles, without local fields or spin–orbit coupling. The free electrons' damping isn't calculated, but taken as 0.1 eV. The transitions between bands are smeared by 0.1 eV, and their lifetimes, which would smooth peaks and dips, are left out.", "A reflectance is a flat surface's at normal incidence, and the colour is that of its mirror reflection in daylight. They and ε are means over polarisations. The film is free-standing and has that mean ε, and the sunlight is AM1.5G. The sphere is far smaller than the wavelength, and a value for a range is a mean over photon energy. The dip is the lowest clear local minimum from 390 to 750 nm, and its place is only rough.", "The lowest plasmon is taken as the first energy at which ε₁ rises through zero with an ε₂ under 2, or under 5 if that zero is sharp. The strongest peak of energy loss can lie far higher. Over 8 eV ε₁ often grazes zero, so the plasmon can be many eV wide, and another zero could have counted. Its energy hasn't been tested against measurement."], "caution": "The crystal's structure or ground state is in some doubt; see the notes after the results.", "values": {"unscreened_plasma_energy_of_free_electrons_eV": 6.34, "least_unscreened_plasma_energy_over_polarisations_eV": 4.6, "polarisation_of_plasmon_and_onset": "across c", "lowest_plasmon_eV": 12.31, "interband_onset_eV": null, "reflectance_percent": {"450 nm": 40, "550 nm": 48, "633 nm": 59, "650 nm": 61}, "permittivity_at_633_nm": {"ε1": -3.0, "ε2": 9.3}, "dip_in_reflectance": {"wavelength_nm": 400, "reflectance_percent": 33}, "interband_ε2": {"0.5 eV": 51, "0.75 eV": 17, "1 eV": 8.2, "1.25 eV": 6.6, "1.5 eV": 8.1, "2 eV": 9.0, "3 eV": 6.9, "5 eV": 6.4}, "plasmonic_quality_−ε1/ε2_at_633_nm": 0.32, "colour_CIELAB": {"L*": 76, "a*": 3, "b*": 11, "C*": 11}, "sunlight_absorbed_by_an_opaque_piece_percent": 35, "daylight_through_a_10_nm_film_percent": 40, "width_of_hyperbolic_range_eV": 0.0, "absorption_of_a_small_sphere_in_water_um2_per_um3": {"400 to 700 nm": 29, "700 to 1350 nm": 5.1}, "mean_interband_ε2_from_800_to_2500_nm": 14}, "structure": {"cell": {"a": 4.394, "c": 13.416}, "sites": [["Y", "3a", 0, 0, 0], ["Pd", "6c", 0, 0, 0.2151], ["Ga", "3b", 0, 0, 0.5]], "relaxed_in": "r²SCAN", "starting_structure": "a calculated one from the Alexandria database"}, "ground_state": {"method": "r²SCAN", "program": "dft", "energy_above_hull_meV_per_atom": 57, "magnetic_order": "none"}, "notes_on_the_results": {"notes": ["The free electrons' plasma energy is 6.34 eV (7.1 across c and 4.6 along c). The plasmon is given for light polarised across c, where the crystal conducts best. That polarisation's ε₁ first rises through zero at 2.93 eV, but with an ε₂ of 6.3 that is too damped to count as a plasmon. The lowest zero that is sharp, or has little loss, is the plasmon at 12.31 eV.", "Up to 8 eV, the mean ε₂ of the transitions between bands has local peaks of 10 at 2.2 eV and 11 at 3.7 eV. For light polarised across c, the ε₂ of the transitions between bands is already over 1 at 0.3 eV, the lowest energy that is looked at, so no onset is given. A clear window, in which it stays under 1 just above the plasmon, is looked for only where the plasmon lies under 5 eV.", "At 633 nm, by axis, ε is −6.5 + 5.6i across c and 4.1 + 17i along c. Depending on the polarisation, it reflects 65% across c and 47% along c, a contrast of 18 points.", "Between 0.5 and 5 eV, a small sphere of it in water absorbs with its most prominent peak at 2.76 eV, where its cross-section for each volume is 36 μm² per μm³ and ε is −1.2 + 6.6i for the polarisation that absorbs most. By 5 eV that cross-section has risen further, to 76. The sphere's plasmon needs ε₁ near −3.5 and a small ε₂.", "From 1.24 eV to 2.20 eV, ε₁ is negative for one polarisation and positive for another, and that is the widest of several such stretches. But to count as hyperbolic it has to be larger in size than ε₂ in both, and no such range is 0.05 eV wide. Within that stretch it comes nearest at 1.40 eV, where ε is −24 + 7.3i across c and 4.9 + 13i along c.", "The remaining notes are on the crystal's structure and ground state.", "The crystal lies 57 meV per atom above another structure of this formula, one from the Materials Project in space group Pnma."]}, "run_times": {"this_property": ["r²SCAN single point with independent-particle optics (4 atoms, 800 k-points, 69 bands, k·p interpolation between the k-points): 33 s on 4 vCPUs (Intel Xeon)."]}}